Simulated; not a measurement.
{"material": "amorphous SiO₂/largely crystalline HfO₂ with an oxide layer of 50% C and 50% Dy", "family": "dipole layers between amorphous silica and largely crystalline hafnia", "design": {"dopant": "Dy", "codopant": "C", "share": 50}, "added_cations_1e14_per_cm2": {"C": 3.63, "Dy": 3.63}, "method": "Learned potentials made this structure. NEP89 quenched the two films, and PET-MAD relaxed them, and then, with every mass set to 25 u, melted the middle of the stack at 5000 K, held it at 3200 K for 4.5 ps, cooled it to 1400 K in 9 ps and then to 100 K, and relaxed it. r²SCAN in our DFT code at 500 eV (PAW, Γ point, dipole correction) then relaxed it for up to 12 steps, towards 0.12 eV/Å. Atoms tagged 0 stayed where the potentials put them, and those tagged 2 moved as one body. The undoped stacks' and crystalline oxides' values were calculated beforehand in our DFT code, with the same PAW files. A threshold shift is the vacuum step of a blank, which is the same stack with a layer of HfO₂, less this stack's. The learned potential is poor for open 4f shells, so it melted Y in place of Dy, and only the DFT relaxation tells the two apart. There Dy is trivalent, with its 4f electrons held in the core, so their levels are left out of the gap. In trials with C alone, no chain of bonds joined the silica to the hafnia in 12 of 16 cells. The shift of such a cell is that of two separate faces with the oxide between them, and not of a bonded gate stack. About half of the carbon was free CO₂.", "check_against_measurements": "This method missed its check: for six elements, differences between mean shifts were 0.32 V off, where 0.25 was allowed and predicting no change gives 0.44. That supports a large change's direction, and not its size. The other quantities are unchecked. No measured shift was compared for C. Measured with Dy alone, in other stacks: about −0.25 V from a 1 nm cap, of which an unknown share reached the interface (Van Elshocht et al., Journal of Vacuum Science and Technology B 27, 209, 2009).", "limits": "There is no silicon channel, gate metal or fixed charge, and the layer was put at the interface by hand. The potentials have no explicit long-range electrostatics. PET-MAD's energies favour large dipoles more than r²SCAN's do, so it probably exaggerates differences between layers. The slab's free faces can set its gap. The melt's height is fixed by an assumed volume for each oxide, which the added thickness mostly repeats.", "note": "This is one small glass. Its step scatters from glass to glass by 0.6 to 1.2 V, depending on the layer, so only the mean of many is a prediction. A state's shares are as our DFT code divides it among the atoms, and another division would give other shares.", "caution": "Some of these results are doubtful; see the notes after them.", "zero_of_the_shifts": "The blank only adds HfO₂ to HfO₂, which should shift nothing, yet its vacuum step lies 0.26 ± 0.05 V from that of the stack with no layer, for an unknown cause. So the zero of these shifts is unsure by about that much, and those from the blank were mostly more negative than the measured ones.", "threshold_shift_of_all_cells_V": {"mean": -0.302, "standard_error": 0.087, "cells": 124, "mean_from_the_stack_with_no_layer": -0.033}, "r2SCAN": {"vacuum_step_hafnia_less_silica_eV": -1.075, "slab_gap_eV": 4.54, "highest_filled_state_shares": {"Si": 0.0, "O": 0.95, "Hf": 0.05, "C": 0.0, "Dy": 0.0}, "lowest_empty_state_shares": {"Si": 0.09, "O": 0.47, "Hf": 0.04, "C": 0.39, "Dy": 0.01}, "threshold_shift_V": -0.619, "largest_force_left_eV_per_angstrom": 0.19, "dopants": {"C": {"effective_coordination_number": 2.18, "oxygen_bond_angstrom": 1.189, "share_of_its_oxygens_on_Si": 0.22, "share_of_its_oxygens_on_Hf": 0.11}, "Dy": {"effective_coordination_number": 5.33, "oxygen_bond_angstrom": 2.25, "share_of_its_oxygens_on_Si": 0.25, "share_of_its_oxygens_on_Hf": 0.65}}, "Si_O_Si_bridges": 45, "oxygens_on_one_Si": 7, "O_O_bonds": 0}, "structure_from_the_learned_potentials": {"cell_angstrom": [10.5, 10.5, 30.0], "elements": "Si O O O O O Si O O O O O Si Si O Si O O O Si O O O Si O Si Si Si O O Si Si O Si Si Si O O O Si Si O Si O O Si O O O O O Si O Si O O O O Si O Si O Si O O O O O O O O O O O O O O O Hf Hf O O O O O Hf Hf Hf Hf O O O O O O O Hf O Hf Hf O Hf O Hf Hf O O O O O Hf O O O O O O Hf O O O Hf O O Hf Hf O Hf O O Hf O Hf Hf O Hf O O O O O O Hf Hf O O C C O O Dy O C O O Dy O O C Dy O O O O Dy O", "tags": "1101111100111111100001001000011101100010000010000010101010100010111001111112221212212121112122112122222122211121121221121211111222122122111222111111111111111111111111", "positions_angstrom": [[8.98, 2.514, 11.598], [4.287, 3.981, 16.423], [5.498, 1.942, 7.898], [4.72, 9.76, 15.181], [7.907, 1.434, 12.186], [3.729, 7.998, 10.014], [2.698, 6.838, 9.552], [2.639, 3.034, 14.713], [8.62, 5.064, 6.799], [3.021, 6.167, 8.105], [3.267, 1.39, 12.646], [8.07, 3.78, 11.119], [5.025, 8.732, 10.63], [6.565, 1.952, 13.069], [4.812, 6.104, 12.866], [9.229, 2.593, 14.396], [5.604, 4.883, 10.721], [2.45, 4.68, 5.896], [6.457, 4.384, 8.128], [3.416, 8.642, 6.36], [3.221, 0.674, 7.538], [7.946, 5.803, 9.494], [1.993, 8.897, 7.156], [6.089, 3.212, 7.076], [1.648, 4.43, 16.916], [8.752, 9.887, 7.421], [2.376, 6.126, 6.59], [6.188, 8.374, 7.911], [5.011, 3.895, 6.073], [3.648, 1.811, 9.996], [4.262, 5.172, 11.636], [4.241, 1.205, 11.356], [9.232, 0.253, 6.121], [7.244, 5.136, 10.816], [2.677, 3.325, 16.326], [0.744, 7.982, 7.682], [3.233, 3.182, 7.891], [9.786, 8.64, 7.593], [1.213, 7.518, 9.236], [7.53, 5.58, 7.915], [8.826, 3.444, 6.7], [0.48, 1.343, 7.739], [0.002, 1.269, 6.179], [3.533, 9.895, 5.329], [3.014, 5.729, 10.722], [3.462, 3.5, 6.292], [7.404, 2.807, 6.229], [4.726, 8.61, 7.293], [8.807, 0.345, 8.74], [3.287, 2.171, 5.385], [6.694, 7.48, 14.315], [3.953, 1.818, 8.44], [9.851, 2.949, 12.919], [2.821, 0.724, 5.932], [3.647, 3.899, 12.407], [9.991, 2.781, 5.772], [5.625, 1.96, 11.718], [9.069, 2.975, 8.242], [6.198, 6.986, 12.874], [6.768, 6.92, 7.493], [9.789, 1.638, 8.799], [0.836, 6.633, 6.752], [3.678, 2.725, 13.513], [7.237, 9.408, 7.247], [4.504, 10.18, 11.033], [9.954, 1.962, 10.4], [0.715, 9.537, 16.106], [3.229, 7.18, 5.679], [1.272, 0.677, 5.418], [0.118, 7.013, 12.581], [9.292, 6.921, 15.67], [6.163, 8.667, 9.489], [1.254, 7.3, 18.82], [8.958, 5.342, 21.023], [8.976, 1.787, 20.954], [10.077, 5.327, 24.621], [2.02, 5.333, 24.661], [7.588, 3.585, 22.853], [5.183, 0.066, 20.569], [0.872, 0.077, 24.241], [9.07, 8.739, 12.501], [10.115, 3.577, 22.664], [2.022, 8.826, 24.661], [7.696, 8.855, 17.079], [4.822, 5.339, 24.602], [10.408, 0.075, 20.475], [3.453, 8.832, 23.126], [10.265, 3.596, 20.592], [2.648, 1.606, 19.126], [6.265, 8.774, 20.796], [4.824, 1.838, 24.604], [3.733, 8.868, 21.067], [10.114, 7.079, 22.665], [4.863, 7.084, 22.644], [0.989, 2.023, 20.292], [0.915, 5.178, 20.226], [8.705, 5.335, 23.149], [3.738, 6.157, 16.688], [8.705, 1.835, 23.148], [0.873, 7.08, 24.243], [7.59, 7.087, 22.853], [6.113, 0.087, 24.236], [4.822, 8.836, 24.6], [2.49, 8.828, 19.452], [0.874, 3.578, 24.243], [2.334, 0.079, 22.843], [4.862, 3.582, 22.648], [1.012, 8.815, 20.869], [9.084, 6.962, 18.969], [3.736, 5.376, 20.955], [6.115, 3.586, 24.236], [7.86, 5.332, 17.2], [6.23, 5.269, 20.726], [7.262, 5.336, 24.665], [6.476, 3.582, 18.785], [2.337, 3.582, 22.846], [10.078, 8.835, 24.62], [7.458, 7.108, 16.139], [6.213, 1.909, 20.715], [2.024, 1.828, 24.66], [9.345, 3.74, 15.53], [6.115, 7.086, 24.233], [6.561, 7.054, 18.933], [9.143, 0.087, 18.894], [5.136, 7.057, 20.547], [7.694, 5.329, 19.325], [3.711, 1.747, 20.978], [3.454, 1.831, 23.129], [7.265, 1.838, 24.671], [7.587, 0.088, 22.854], [5.001, 3.59, 20.503], [7.262, 8.838, 24.666], [3.453, 5.334, 23.128], [7.675, 8.775, 19.285], [2.334, 7.082, 22.841], [8.705, 8.837, 23.147], [8.997, 8.848, 20.891], [3.579, 3.482, 19.075], [7.691, 1.698, 17.179], [4.861, 0.085, 22.647], [10.082, 1.828, 24.617], [10.113, 0.075, 22.662], [10.428, 7.051, 20.447], [7.665, 1.837, 19.262], [6.39, 0.118, 13.819], [9.105, 3.657, 18.962], [9.835, 7.867, 12.535], [4.552, 5.322, 16.322], [9.612, 1.141, 14.928], [5.203, 2.43, 14.086], [2.656, 5.527, 18.85], [7.524, 2.71, 14.222], [5.528, 10.185, 14.499], [7.374, 6.148, 12.095], [1.328, 10.456, 18.956], [6.897, 3.512, 16.38], [1.836, 9.782, 14.094], [2.57, 1.951, 17.119], [1.27, 9.677, 15.086], [10.061, 5.313, 16.8], [3.863, 7.334, 19.047], [6.643, 0.053, 19.114], [5.736, 5.535, 15.89], [5.745, 8.256, 11.981], [9.021, 0.08, 16.686], [3.862, 10.467, 19.025]]}, "structure_after_r2SCAN": {"cell_angstrom": [10.5, 10.5, 30.0], "elements": "Si O O O O O Si O O O O O Si Si O Si O O O Si O O O Si O Si Si Si O O Si Si O Si Si Si O O O Si Si O Si O O Si O O O O O Si O Si O O O O Si O Si O Si O O O O O O O O O O O O O O O Hf Hf O O O O O Hf Hf Hf Hf O O O O O O O Hf O Hf Hf O Hf O Hf Hf O O O O O Hf O O O O O O Hf O O O Hf O O Hf Hf O Hf O O Hf O Hf Hf O Hf O O O O O O Hf Hf O O C C O O Dy O C O O Dy O O C Dy O O O O Dy O", "tags": "1101111100111111100001001000011101100010000010000010101010100010111001111112221212212121112122112122222122211121121221121211111222122122111222111111111111111111111111", "positions_angstrom": [[9.031, 2.494, 11.547], [4.39, 3.767, 16.298], [5.498, 1.942, 7.898], [4.692, 9.578, 14.866], [8.007, 1.34, 12.066], [3.783, 7.803, 10.048], [2.664, 6.752, 9.566], [2.711, 2.955, 14.574], [8.62, 5.064, 6.799], [3.021, 6.167, 8.105], [3.315, 1.274, 12.605], [8.063, 3.737, 11.106], [5.01, 8.658, 10.611], [6.667, 1.762, 12.991], [4.763, 6.097, 12.746], [9.354, 2.427, 14.306], [5.612, 4.844, 10.649], [2.45, 4.68, 5.896], [6.457, 4.384, 8.128], [3.416, 8.642, 6.36], [3.221, 0.674, 7.538], [7.968, 5.782, 9.484], [1.993, 8.897, 7.156], [6.089, 3.212, 7.076], [1.747, 4.179, 16.825], [8.752, 9.887, 7.421], [2.376, 6.126, 6.59], [6.188, 8.374, 7.911], [5.011, 3.895, 6.073], [3.685, 1.828, 9.997], [4.259, 5.099, 11.554], [4.247, 1.079, 11.296], [9.232, 0.253, 6.121], [7.247, 5.094, 10.785], [2.78, 3.115, 16.192], [0.744, 7.982, 7.682], [3.233, 3.182, 7.891], [9.786, 8.64, 7.593], [1.213, 7.496, 9.237], [7.53, 5.58, 7.915], [8.826, 3.444, 6.7], [0.48, 1.343, 7.739], [0.002, 1.269, 6.179], [3.533, 9.895, 5.329], [2.946, 5.582, 10.685], [3.462, 3.5, 6.292], [7.404, 2.807, 6.229], [4.726, 8.61, 7.293], [8.807, 0.345, 8.74], [3.287, 2.171, 5.385], [6.66, 7.412, 14.267], [3.953, 1.818, 8.44], [9.912, 2.913, 12.846], [2.821, 0.724, 5.932], [3.785, 3.773, 12.319], [9.991, 2.781, 5.772], [5.704, 1.659, 11.66], [9.069, 2.975, 8.242], [6.159, 6.957, 12.823], [6.768, 6.92, 7.493], [9.789, 1.638, 8.799], [0.836, 6.633, 6.752], [3.778, 2.61, 13.426], [7.237, 9.408, 7.247], [4.328, 10.064, 10.872], [10.03, 1.974, 10.365], [0.844, 9.235, 15.727], [3.229, 7.18, 5.679], [1.272, 0.677, 5.418], [-0.034, 6.442, 12.462], [9.329, 6.649, 15.466], [6.168, 8.631, 9.491], [1.419, 7.009, 18.556], [9.14, 5.054, 20.767], [9.167, 1.498, 20.695], [10.268, 5.03, 24.356], [2.211, 5.036, 24.395], [7.779, 3.287, 22.587], [5.347, -0.22, 20.311], [1.063, -0.22, 23.976], [9.346, 8.423, 12.944], [10.306, 3.279, 22.398], [2.212, 8.529, 24.395], [7.849, 8.619, 16.882], [5.013, 5.042, 24.337], [10.598, -0.214, 20.211], [3.644, 8.534, 22.86], [10.446, 3.312, 20.334], [2.816, 1.309, 18.875], [6.446, 8.489, 20.542], [5.014, 1.541, 24.338], [3.915, 8.569, 20.789], [10.305, 6.781, 22.399], [5.054, 6.786, 22.378], [1.159, 1.732, 20.026], [1.1, 4.893, 19.993], [8.896, 5.037, 22.883], [3.808, 5.949, 16.349], [8.896, 1.537, 22.882], [1.064, 6.782, 23.977], [7.782, 6.789, 22.587], [6.304, -0.21, 23.97], [5.013, 8.539, 24.334], [2.667, 8.537, 19.171], [1.065, 3.281, 23.977], [2.525, -0.218, 22.577], [5.053, 3.285, 22.382], [1.205, 8.523, 20.602], [9.296, 6.595, 18.664], [3.912, 5.096, 20.683], [6.306, 3.288, 23.97], [7.929, 5.057, 16.999], [6.396, 4.996, 20.484], [7.453, 5.039, 24.4], [6.63, 3.288, 18.567], [2.528, 3.285, 22.58], [10.269, 8.538, 24.354], [7.52, 6.859, 16.01], [6.392, 1.619, 20.478], [2.215, 1.531, 24.395], [9.463, 3.519, 15.472], [6.306, 6.789, 23.967], [6.749, 6.786, 18.664], [9.317, -0.19, 18.64], [5.303, 6.782, 20.28], [7.852, 5.034, 19.1], [3.889, 1.443, 20.714], [3.645, 1.534, 22.863], [7.456, 1.541, 24.405], [7.778, -0.209, 22.588], [5.174, 3.298, 20.248], [7.453, 8.54, 24.401], [3.644, 5.036, 22.862], [7.841, 8.52, 19.038], [2.525, 6.784, 22.576], [8.896, 8.54, 22.881], [9.195, 8.534, 20.604], [3.745, 3.181, 18.841], [7.846, 1.414, 16.96], [5.052, -0.213, 22.382], [10.273, 1.531, 24.351], [10.304, -0.222, 22.396], [10.61, 6.764, 20.182], [7.842, 1.548, 19.028], [6.553, -0.027, 13.796], [9.265, 3.386, 18.716], [9.891, 7.421, 12.71], [4.641, 5.1, 16.07], [9.786, 0.956, 14.722], [5.308, 2.3, 13.99], [2.821, 5.239, 18.624], [7.638, 2.489, 14.148], [5.6, 10.005, 14.326], [7.338, 6.123, 12.051], [1.494, 10.162, 18.686], [6.967, 3.252, 16.228], [1.826, 9.232, 13.625], [2.712, 1.686, 16.882], [1.328, 9.254, 14.66], [10.158, 5.128, 16.713], [4.05, 7.044, 18.761], [6.811, -0.226, 18.877], [5.833, 5.278, 15.639], [5.749, 8.29, 11.989], [9.18, -0.178, 16.435], [4.037, 10.182, 18.752]]}, "notes_on_the_results": {"known_limit": "Where our DFT code holds a lanthanide's 4f shell in the core, it uses pslibrary's PAW files with an added f projector. That projector was set by agreement with VASP, so a repeat in VASP isn't wholly independent. "}, "run_times": ["melt and quench of 2 cells with the learned potential PET-MAD, 64 runs (166 atoms): 3,417 to 6,874 s each on 4 vCPUs (AMD EPYC, Intel Xeon).", "r²SCAN relaxation in our DFT code, 124 runs (166 atoms): 164 to 922 s each on 16 vCPUs (AMD EPYC, Intel Xeon).", "HSE06 single point in our DFT code, 4 runs (166 atoms): 474 to 797 s each on 16 vCPUs (AMD EPYC, Intel Xeon)."]}